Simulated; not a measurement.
{"guest": "Hf", "face": "Rh(100)", "about": "Hf in place of Rh, from the face inwards. That bears on whether it gathers at the face of a growing film of Rh, or is buried in it.", "method": "Plane-wave PAW DFT in VASP 6.6.1, with its usual datasets at 450 eV. rev-vdW-DF2 made the structures, from the proposals of the learned potential PET-MAD. RPBE, BEEF-vdW and r²SCAN+rVV10 are single points on those, with all lengths scaled to each one's own lattice. The face is an ideal one, in a small cell with no other defect, and energies are electronic unless they say otherwise. The slab is Rh48, 9.4 Å thick with its lowest 16 atoms held, in a cell of 0.58 nm² by 23 Å. Its k-mesh is 3×3 for structures and 5×5 for energies, which are extrapolated from a Gaussian smearing of 0.2 eV, and have a dipole correction. The slab's runs have no spin, and each state was tested for a magnet from one start in rev-vdW-DF2. Against rev-vdW-DF2's, lengths are +1.2% in RPBE, +1.2% in BEEF-vdW, -0.3% in r²SCAN+rVV10. The guest is counted from solid Hf, and the atom that it replaces from solid Rh.", "search": "One Rh atom was replaced in each of 3 of its planes. At each site, PET-MAD relaxed 32 starts up to 1.5 Å off the site, and DFT the lowest one or two that stayed within 2.4 Å of it and left the other atoms on theirs. Any structure in which whole planes of the film had slid was set aside, even if lower, since these values are for the unfaulted film. The guest may be lower between the atoms, on top of the face, or where a neighbour has filled the site, none of which is sought here, and nor is any barrier.", "known_errors": ["Our check against measurements, mostly quoted ones, had only lone atoms in pure metals, with no halogen and only two on a lattice site. It added the interstitials' zero-point energies. For the deepest H's energy against the enthalpy of solution in the bulk, in 14 cases (H), rev-vdW-DF2 was off by a mean 0.11 eV (24% of their mean size), and by 21% in the changes between them, which met our mark. The first figure is 42% in RPBE, 52% in BEEF-vdW and 23% in r²SCAN+rVV10. For the face's state against the deepest, beside the enthalpy of segregation, in 15 cases (C, S, Si and H), rev-vdW-DF2 was off by a mean 0.29 eV (23% of their mean size), and by 56% in the changes between them, which missed our mark. The first figure is 25% in RPBE, 25% in BEEF-vdW and 30% in r²SCAN+rVV10. Those on a lattice site were off by 0.70 eV (50%) and 0.75 eV (79%), against measurements that we had marked beforehand as weak.", "In random samples, the differences between a case's states and tops moved by a mean 0.01 eV (1% of their mean size) and at most 0.10 eV, in 174 cases, with two more k-points each way in rev-vdW-DF2. Lone atoms' formation energies then moved by a mean 0.01 eV (1% of their mean size) and at most 0.14 eV, in 171 cases. The Bader charges' grid wasn't tested.", "Our DFT code, a second code with its own datasets, differed on the energies between states and tops by a mean 0.02 eV (1% of their mean size) and at most 0.14 eV, in 122 cases, and in r²SCAN+rVV10 by a mean 0.02 eV (1% of their mean size) and at most 0.15 eV, in 122 cases. It didn't repeat the formation energies.", "On lattice sites, a larger slab moved those differences in rev-vdW-DF2 by a mean 0.11 eV (13% of their mean size) and at most 0.53 eV, in 18 cases, and the formation energies by a mean 0.09 eV (5% of their mean size) and at most 0.59 eV, in 20 cases.", "Between the atoms, a larger slab moved those differences in rev-vdW-DF2 by a mean 0.08 eV (4% of their mean size) and at most 0.37 eV, in 9 cases, and the formation energies by a mean 0.05 eV (4% of their mean size) and at most 0.20 eV, in 9 cases.", "With three times the starts, on the same potential, 1 of 119 states and 1 of 15 tops were new or over 0.05 eV lower."], "sites": [{"site_under_the_outermost_atoms_Å": 0.0, "the_guest_lies": "in the site", "formation_energy_eV": {"rev-vdW-DF2": -2.58, "RPBE": -2.36, "BEEF-vdW": -2.35, "r²SCAN+rVV10": -2.71, "range": "0.36 eV, 14% of their mean size", "signs": "agree"}, "energy_over_that_at_3.7_Å_eV": {"rev-vdW-DF2": -0.29, "RPBE": -0.11, "BEEF-vdW": -0.01, "r²SCAN+rVV10": -0.29, "range": "0.28 eV, 160% of their mean size", "signs": "too near zero to tell"}, "in_rev-vdW-DF2": {"move_off_the_site_Å": 0.21, "height_over_the_clean_face's_outermost_atoms_Å": 0.21, "nearest_neighbours_Å": {"Rh": [2.73, 2.73, 2.73, 2.73, 2.76, 2.76, 2.76, 2.76]}, "bader_charge_e": 1.46, "largest_move_of_a_film_atom_Å": 0.03, "it_and_its_neighbours_Å": "Hf 0.00 0.00 0.21; Rh 1.92 -1.92 0.01; Rh 1.92 1.92 0.01; Rh -1.92 -1.92 0.01; Rh -1.92 1.92 0.01; Rh 1.89 0.00 -1.80; Rh 0.00 -1.89 -1.80; Rh 0.00 1.89 -1.80; Rh -1.89 0.00 -1.80"}}, {"site_under_the_outermost_atoms_Å": 1.8, "the_guest_lies": "in the site", "formation_energy_eV": {"rev-vdW-DF2": -2.74, "RPBE": -2.7, "BEEF-vdW": -2.79, "r²SCAN+rVV10": -2.93, "range": "0.23 eV, 8% of their mean size", "signs": "agree"}, "energy_over_that_at_3.7_Å_eV": {"rev-vdW-DF2": -0.45, "RPBE": -0.45, "BEEF-vdW": -0.45, "r²SCAN+rVV10": -0.51, "range": "0.06 eV, 13% of their mean size", "signs": "agree"}, "in_rev-vdW-DF2": {"move_off_the_site_Å": 0.09, "height_over_the_clean_face's_outermost_atoms_Å": -1.74, "nearest_neighbours_Å": {"Rh": [2.65, 2.65, 2.65, 2.65, 2.71, 2.71, 2.71, 2.71, 2.77, 2.77, 2.77, 2.77]}, "bader_charge_e": 1.58, "largest_move_of_a_film_atom_Å": 0.08, "it_and_its_neighbours_Å": "Hf 0.00 0.00 -1.74; Rh 0.00 -1.94 0.07; Rh 0.00 1.94 0.07; Rh 1.94 0.00 0.07; Rh -1.94 0.00 0.07; Rh -1.92 -1.92 -1.81; Rh 1.92 -1.92 -1.81; Rh -1.92 1.92 -1.81; Rh 1.92 1.92 -1.81; Rh 0.00 -1.92 -3.74; Rh -1.92 0.00 -3.74; Rh 1.92 0.00 -3.74; Rh 0.00 1.92 -3.74"}}, {"site_under_the_outermost_atoms_Å": 3.7, "the_guest_lies": "in the site", "formation_energy_eV": {"rev-vdW-DF2": -2.29, "RPBE": -2.25, "BEEF-vdW": -2.34, "r²SCAN+rVV10": -2.42, "range": "0.17 eV, 7% of their mean size", "signs": "agree"}, "in_rev-vdW-DF2": {"move_off_the_site_Å": 0.01, "height_over_the_clean_face's_outermost_atoms_Å": -3.72, "nearest_neighbours_Å": {"Rh": [2.72, 2.72, 2.72, 2.72, 2.73, 2.73, 2.73, 2.73, 2.73, 2.73, 2.73, 2.73]}, "bader_charge_e": 1.56, "largest_move_of_a_film_atom_Å": 0.1, "it_and_its_neighbours_Å": "Hf 0.00 0.00 -3.72; Rh 0.00 -1.92 -5.65; Rh 1.92 0.00 -5.65; Rh -1.92 0.00 -5.65; Rh 0.00 1.92 -5.65; Rh 0.00 -1.90 -1.77; Rh 1.90 0.00 -1.77; Rh -1.90 0.00 -1.77; Rh 0.00 1.90 -1.77; Rh 1.93 -1.93 -3.70; Rh -1.93 -1.93 -3.70; Rh 1.93 1.93 -3.70; Rh -1.93 1.93 -3.70"}}], "run_times": ["rev-vdW-DF2 single points on a crystal at several volumes in VASP, 2 runs (1 to 2 atoms): 280 to 361 s each on 16 vCPUs (AMD EPYC, Intel Xeon).", "RPBE single points on a crystal at several volumes in VASP, 2 runs (1 to 2 atoms): 28 to 37 s each on 16 vCPUs (AMD EPYC, Intel Xeon).", "BEEF-vdW single points on a crystal at several volumes in VASP, 2 runs (1 to 2 atoms): 242 to 448 s each on 16 vCPUs (AMD EPYC, Intel Xeon).", "r²SCAN+rVV10 single points on a crystal at several volumes in VASP, 2 runs (1 to 2 atoms): 82 to 334 s each on 16 vCPUs (AMD EPYC, Intel Xeon).", "a search with the learned potential PET-MAD, 4 runs (48 atoms): 43 to 156 s each on 16 vCPUs (AMD EPYC, Intel Xeon).", "rev-vdW-DF2 relaxation of a slab in VASP, with the learned potential PET-MAD choosing the steps, 5 runs (48 atoms): 665 to 1,015 s each on 16 vCPUs (AMD EPYC, Intel Xeon).", "rev-vdW-DF2 single point on a slab in VASP, with Bader's charges by critic2, 4 runs (48 atoms): 876 to 1,431 s each on 16 vCPUs (AMD EPYC, Intel Xeon).", "RPBE, BEEF-vdW and r²SCAN+rVV10 single points on a slab in VASP, 4 runs (48 atoms): 3,539 to 4,822 s each on 16 vCPUs (AMD EPYC, Intel Xeon).", "rev-vdW-DF2 test for spin in VASP, 4 runs (48 atoms): 2,061 to 6,704 s each on 16 vCPUs (AMD EPYC)."]}